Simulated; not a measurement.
{"formula": "Ba4La3F17", "space_group": "P1", "property": "point defect", "of": {"defect": "Ba on La's site", "site": ["La", "1a", 0.3387, 0.2129, 0.9074]}, "method": {"name": "HSE06 supercell at one k-point, with the atoms held where r²SCAN left them after a search in PBEsol, and corrected for its size", "program": "VASP 6.6.1, with our DFT code for the band gap and the permittivities, and pydefect 0.10.1 for the correction", "known_error": "This sort of defect wasn't checked systematically, but donors' levels deeper than 0.1 eV were 0.3 eV from measured ones on average, and anion vacancies' 0.5 eV; it binds localised holes less deeply than our study in r²SCAN, by up to 2 eV in the widest gaps."}, "notes": ["Only the nearest neighbours are listed, so longer bonds may be left out.", "The remaining notes are on the crystal's structure and ground state.", "The gap of a halide in r²SCAN is typically 25 to 35% too narrow, by our tests."], "caution": "Some of these results are doubtful; see the notes after them.", "structure": {"cell": {"a": 9.575, "b": 9.58, "c": 9.618, "alpha": 73.19, "beta": 72.69, "gamma": 72.92}, "sites": [["Ba", "1a", 0, 0, 0], ["Ba", "1a", 0.0385, 0.6337, 0.7905], ["Ba", "1a", 0.4296, 0.8388, 0.6953], ["Ba", "1a", 0.4717, 0.473, 0.4725], ["Ba", "1a", 0.6248, 0.7884, 0.0478], ["Ba", "1a", 0.6755, 0.4254, 0.8497], ["Ba", "1a", 0.7802, 0.0441, 0.6344], ["Ba", "1a", 0.8422, 0.6804, 0.425], ["La", "1a", 0.1157, 0.2763, 0.5822], ["La", "1a", 0.1969, 0.8938, 0.3498], ["La", "1a", 0.2624, 0.5638, 0.1227], ["La", "1a", 0.3387, 0.2129, 0.9074], ["La", "1a", 0.5791, 0.1249, 0.2713], ["La", "1a", 0.9097, 0.3534, 0.1942], ["F", "1a", 0.0092, 0.5758, 0.116], ["F", "1a", 0.0648, 0.2899, 0.9604], ["F", "1a", 0.0849, 0.7787, 0.2252], ["F", "1a", 0.1178, 0.0472, 0.5296], ["F", "1a", 0.1815, 0.4914, 0.3946], ["F", "1a", 0.1888, 0.762, 0.9057], ["F", "1a", 0.2053, 0.3045, 0.1642], ["F", "1a", 0.2261, 0.0891, 0.7778], ["F", "1a", 0.2441, 0.3903, 0.6911], ["F", "1a", 0.2735, 0.992, 0.0828], ["F", "1a", 0.2805, 0.7198, 0.5664], ["F", "1a", 0.3502, 0.4618, 0.9009], ["F", "1a", 0.3792, 0.6889, 0.2481], ["F", "1a", 0.3842, 0.199, 0.4781], ["F", "1a", 0.4348, 0.9413, 0.3254], ["F", "1a", 0.4749, 0.6575, 0.9536], ["F", "1a", 0.4844, 0.3915, 0.19], ["F", "1a", 0.518, -0.0018, 0.8255], ["F", "1a", 0.541, 0.149, 0.03], ["F", "1a", 0.5613, 0.2816, 0.7122], ["F", "1a", 0.5984, 0.5975, 0.5995], ["F", "1a", 0.6526, 0.9442, 0.4826], ["F", "1a", 0.6977, 0.2483, 0.3842], ["F", "1a", 0.7101, 0.566, 0.2821], ["F", "1a", 0.7242, 0.748, 0.7438], ["F", "1a", 0.7579, 0.9072, 0.1907], ["F", "1a", 0.7814, 0.2275, 0.0888], ["F", "1a", 0.8076, 0.5287, 0.9924], ["F", "1a", 0.8703, 0.8792, 0.8751], ["F", "1a", 0.8996, 0.1917, 0.7596], ["F", "1a", 0.9351, 0.4864, 0.6631], ["F", "1a", 0.9318, 0.3595, 0.4335], ["F", "1a", 0.9867, 0.0822, 0.2741], ["F", "1a", 0.9857, 0.8138, 0.5294]], "relaxed_in": "r²SCAN", "starting_structure": "a guess, made by putting other elements into another crystal's structure, and relaxing or resizing it with learned potentials"}, "values": {"host_band_gap_eV": 8.28, "stable_charges": [0, -1], "further_charges_may_be_stable": true, "transition_levels": [{"charges": "0/-1", "above_valence_band_eV": 1.08, "below_conduction_band_eV": 7.2}]}, "ground_state": {"method": "r²SCAN", "program": "our DFT code", "energy_above_hull_meV_per_atom": 0, "magnetic_order": "none"}, "notes_on_the_results": {"notes": ["Charges from +1 to −1 were calculated, in a supercell of 48 atoms whose images lie 9.6 Å apart. There, at one mean-value k-point, away from Γ, VASP relaxed twelve defect structures with PBEsol, and then, with r²SCAN, the best at each charge that the defect held. A relaxation stops, often at its first step in the second functional, once it is predicted to gain under 4 meV more in the first or 8 meV in the second, and that gain is counted. One that runs out of steps may have up to 50 meV left. The size correction (after Kumagai and Oba) uses a static permittivity of 13.8 to 17.8 by axis. Of three sites it is on the one that is lowest at a charge of −1, by 0.01 and 0.07 eV in PBEsol. Its other charges were started only there, and on another site its levels may differ. Of the six sites that La has, only three were calculated.", "VASP then ran HSE06 on two of the defect's structures and on the perfect cell, with the atoms held. Those are the states that were stable in r²SCAN or might become so, and the hybrid hasn't tested any other charge. The valence-band top is the perfect cell's highest level, moved by r²SCAN's step from its k-point to the true top, and the gap of 8.3 eV is HSE06's by our DFT code.", "As the Fermi level rises through the gap, the defect's charge goes from 0 to −1. (0/−1) lies 1.08 eV above the valence-band top and 7.20 eV below the conduction-band bottom. No positive state was found to be stable in the gap (but no starting structure put a second hole into the first one's distortion).", "Counting from the valence-band top, the study from r²SCAN's energies, in the same gap, has (0/−1) at 2.38 eV. That study's energy at a charge of 0 isn't plain r²SCAN's, whose self-interaction tends to spread a carrier. The trapped hole's energy is taken from its orbital, as calculated in the same structure without that carrier.", "At a charge of −1, it has 9 F at 2.58 to 2.89 Å, where La had 9 F at 2.40 to 2.69 Å. At a charge of 0, with one unpaired electron and 97% of the atoms' spin on two F, it has 9 F at 2.58 to 2.85 Å, where La had 9 F at 2.40 to 2.69 Å.", "With self-interaction taken out, the study in r²SCAN traps a hole 2.38 eV from the valence-band top, at a charge of 0. Methods can differ by half an eV or more on such a carrier, even on one structure.", "Much of the conduction-band bottom lies on La, whose 4f levels r²SCAN misplaces, so the defect's levels are less sure than usual.", "HSE06 often makes so wide a gap too narrow, by a few tenths of an eV or, in the widest, by over 2 eV, so levels may lie further from one edge or both than is given, and one just inside the true gap may be missed."]}, "run_times": {"this_property": ["Our DFT code, r²SCAN single point (48 atoms, 12 k-points): 8 s on 16 vCPUs (AMD EPYC).", "Our DFT code, HSE06 single point with band energies (48 atoms, 8 k-points, bands at 1 k-point): 7.0 min on 32 vCPUs (Intel Xeon).", "Our DFT code, r²SCAN single point with band energies (48 atoms, 3×3×3 k-mesh, bands at 4 k-points): 21 s on 16 vCPUs (Intel Xeon).", "Our DFT code, r²SCAN DFPT Γ-point phonons, permittivity and Born charges with their ground state (48 atoms, 12 k-points, further k-points of its own for the field's response): 6.0 min on 16 vCPUs (Intel Xeon).", "pydefect, finite-size charge corrections, 19 runs: 2 to 3 s each on 4 vCPUs, summing to 48 s.", "Its runs, timed or not, include those on the perfect crystal, and the semilocal search for the defect's structures."]}}